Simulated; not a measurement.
{"formula": "AlNbO4", "space_group": "C2/m", "property": "point defect", "of": {"defect": "Mg on Al's site"}, "method": {"name": "DD-RSH-CAM supercell at one k-point, with the atoms held where r²SCAN left them after a search in PBEsol, and corrected for its size", "program": "VASP 6.6.1, with our DFT code for the band gap and the permittivities, and pydefect 0.10.1 for the correction", "known_error": "Four deep acceptors' levels were 0.4 to 1.2 eV deeper than measured."}, "notes": ["Charges from +1 to −1 were calculated, in a supercell of 96 atoms whose images lie 9.9 Å apart. There, at one mean-value k-point, away from Γ, VASP relaxed eight defect structures with PBEsol, and then, with r²SCAN, the best at each charge that the defect held. A relaxation stops, often at its first step in the second functional, once it is predicted to gain under 4 meV more in the first or 8 meV in the second, and that gain is counted. One that runs out of steps may have up to 50 meV left. The size correction (after Kumagai and Oba) uses a static permittivity of 9.6 to 15.5 by axis.", "VASP then ran DD-RSH-CAM on three of the defect's structures and on the perfect cell, with the atoms held. Those are the states that were stable in r²SCAN or might become so, and the hybrid hasn't tested any other charge. The valence-band top is the perfect cell's highest level, moved by r²SCAN's step from its k-point to the true top, and the gap of 6.6 eV is DD-RSH-CAM's by our DFT code. DD-RSH-CAM's share of exact exchange falls from 100% at short range to 26% at long range, which is the inverse of the crystal's electronic permittivity, and is half way between at 0.3 Å. Where a band edge is made of d levels whose shell isn't full, DD-RSH-CAM's gap can be far too wide: by 1 to 3 eV in the monoxides from MnO to NiO (Liu et al., 2020, J. Phys.: Condens. Matter 32, 015502). In our tests it is 0.7 eV too wide in TiO₂, whose shell is empty, and in LiCoO₂, whose cobalt has no moment, it is 6.5 eV where HSE06 gives 4.2.", "This Mg has no valence electron left to give once the defect's charge is −1, so at +1 the further holes are on the host's atoms, some of which may have formed a new bond. Only the nearest neighbours are listed, so longer bonds may be left out.", "The remaining notes are on the crystal's structure and ground state.", "In a wide-gap oxide of Ti, V, Nb, Ta, Mo or W, the gap in r²SCAN is typically 0 to 15% below the measured edge of absorption, by our tests."], "caution": "Some of these results are doubtful; see the notes after them.", "structure": {"cell": {"a": 12.135, "b": 3.766, "c": 6.482, "beta": 107.77}, "sites": [["Al", "4i", 0.2021, 0, 0.3235], ["Nb", "4i", 0.1047, 0, 0.7369], ["O", "4i", 0.0572, 0, 0.3624], ["O", "4i", 0.1409, 0, 0.0265], ["O", "4i", 0.2631, 0, 0.6418], ["O", "4i", 0.3575, 0, 0.2964]], "relaxed_in": "r²SCAN", "starting_structure": "a calculated one from the Materials Project"}, "values": {"host_band_gap_eV": 6.64, "stable_charges": [1, -1], "transition_levels": [{"charges": "+1/-1", "above_valence_band_eV": 1.84, "below_conduction_band_eV": 4.8}]}, "ground_state": {"method": "r²SCAN", "program": "our DFT code", "energy_above_hull_meV_per_atom": 0, "magnetic_order": "none"}, "notes_on_the_results": {"notes": ["As the Fermi level rises through the gap, the defect's charge goes from +1 to −1. (+1/−1) lies 1.84 eV above the valence-band top and 4.80 eV below the conduction-band bottom. It takes more than one electron at once (negative U), and there the charge 0 lies 0.13 eV higher.", "Counting from the valence-band top, the study from r²SCAN's energies, in HSE06's gap of 5.1 eV, has (+1/0) unsettled at 0.67 eV; (0/−1) at 1.03 eV. That puts (0/−1) 4.09 eV below HSE06's conduction-band bottom. That study's energy at a charge of 0 isn't plain r²SCAN's, whose self-interaction tends to spread a carrier. The trapped hole's energy is taken from its orbital, as calculated in the same structure without that carrier.", "At a charge of −1, it has 6 O at 1.92 to 2.10 Å, where Al had 6 O at 1.84 to 1.97 Å. At a charge of +1, it has 6 O at 1.96 to 2.06 Å, where Al had 6 O at 1.84 to 1.97 Å, and one O atom has moved 0.9 Å off its site.", "At a charge of +1, DD-RSH-CAM leaves a force of 1.6 eV/Å, net of any in the perfect cell, on an atom, so that state might gain up to some tenths of an eV by relaxing. With self-interaction taken out, the study in r²SCAN traps a hole 1.03 eV from the valence-band top, at a charge of 0. Methods can differ by half an eV or more on such a carrier, even on one structure."]}, "run_times": {"this_property": ["Our DFT code, r²SCAN DFPT permittivity and Born charges with their ground state (12 atoms, 72 k-points, further k-points of its own for the field's response): 9 s on 16 vCPUs (AMD EPYC).", "Our DFT code, RPA@r²SCAN dielectric matrix at one q-point with its ground state (12 atoms, 6 k-points, 1,266 empty bands, 150 eV screening cutoff): 16 s on 16 vCPUs (AMD EPYC).", "Our DFT code, DD-RSH-CAM single point (12 atoms, 36 k-points): 15 s on 16 vCPUs (AMD EPYC).", "Our DFT code, DD-RSH-CAM's screened stand-in single point with band energies (12 atoms, 36 k-points, bands at 6 k-points): 38 s on 16 vCPUs (AMD EPYC).", "Our DFT code, r²SCAN single point (12 atoms, 72 k-points): 6 s on 4 vCPUs (AMD EPYC).", "Our DFT code, HSE06 single point with band energies (12 atoms, 36 k-points, bands at 6 k-points): 28 s on 16 vCPUs (AMD EPYC).", "Our DFT code, r²SCAN single point with band energies (12 atoms, 128 k-points, bands at 4 k-points): 8 s on 4 vCPUs (AMD EPYC).", "Our DFT code, r²SCAN DFPT Γ-point phonons, permittivity and Born charges with their ground state (12 atoms, 72 k-points, further k-points of its own for the field's response): 14 s on 16 vCPUs (AMD EPYC).", "pydefect, finite-size charge corrections, 17 runs: 2 to 5 s each on 4 vCPUs (Intel Xeon), summing to 46 s.", "Its runs, timed or not, include those on the perfect crystal, and the semilocal search for the defect's structures."]}}